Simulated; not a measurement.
{"property": "XPS core-level shifts at a defect", "host": "monoclinic ZrO₂", "formula": "ZrO2", "space_group": "P2_1/c", "defect": "Zn on a site of Zr", "symbol": "Zn_Zr(-2)", "charge": -2, "series": ["Core-level shifts of the host's atoms around a guest on a site of Zr in monoclinic ZrO₂"], "method": "Every value is calculated by DFT, and not measured, in the plane-wave PAW program VASP 6.6.1. The cell has 144 sites, on a lattice from r²SCAN in our DFT code, with one mean-value k-point, a cutoff of 410 eV, a finer grid for the density than usual and the PAW files O, Zn and Zr_sv. The start is the lowest state of this charge in an earlier search of many sites, shapes and spins, in r²SCAN and HSE06. Its relaxation is in the meta-GGA r²SCAN, as a closed shell. That state's bonds, charges and core levels are used to choose at most three atoms, within 5.5 Å of the defect. On that structure, r²SCAN, the screened hybrid HSE06 and the GGA PBEsol give each one's binding energy as the difference of two total energies (ΔSCF), without and with a whole core hole. Its electron leaves the cell, the valence electrons relax, and the atoms and the other core electrons are held. The hole has no spin, and there is no spin–orbit coupling. Such an energy holds a constant of the PAW file, so only its shift is given, from a reference in the same supercell. Our own code aligns each cell with the perfect one by its far atoms' core levels, and takes out the potential of a charged defect's images, as Kumagai and Oba's point charges (Phys. Rev. B 89, 195205) in the crystal's calculated static permittivity. Bader charges are from critic2, with the smooth valence density summed in the whole density's basins, so they can differ from all-electron ones. The warm-ups start from neutral atoms' density, which in a charged cell draws a harmless warning from VASP's mixer (BRMIX).", "definitions": "A positive shift is to a higher binding energy. It's that between two peaks of one sample, with one Fermi level, in the limit of few defects. A defect that moves the Fermi level also moves all the peaks together, which isn't counted. A charged defect's own potential is counted, with no screening by free carriers or by a nearby defect of the other sign. The initial-state part is from the Kohn–Sham core level in the ground state, and the screening part is the rest, which is negative where the electrons screen the hole better than at the reference. The final state is the one that an SCF with a closed shell reached, and there are no satellites, widths or intensities. Few atoms lie beside a dilute defect, so a shift doesn't show that its peak could be seen. A small v is a vacancy.", "lab_check": "This method missed its lab check, whose mark was a mean miss of 25%. On 36 shifts of a host's atom with one or two known bonds changed, r²SCAN's mean miss was 0.63 eV, or 56% of the measured shifts' mean size (59% in HSE06 and 52% in PBEsol). Of the 34 that were measured at 0.3 eV or more, it gave 33 the right sign and 1 almost no shift, but it gave the smaller shift of Si–H in silicon the wrong sign. All are lines of O, C, Si, Ge or As, so no metal's line was checked, and none was measured at a lone defect in a bulk crystal. They are of the same bond at a surface, at an interface or in a film, where its strain, screening and charge differ. Our shift was too large in 13 of the 14 where our defect was charged (mostly O–H), and too small in 15 of the 22 where it was neutral. On 6 shifts between two forms of a guest, mostly in heavily doped or implanted samples, r²SCAN's mean miss was 2.55 eV (89%), with every sign right. Most of that miss is from two shifts in SiO₂ between forms of opposite charge, which it made about 2.5 times too large.", "known_error": "In our tests in r²SCAN, a cell about twice as large moved 35 shifts at 16 charged defects by a mean 0.02 eV (1.5% of their mean size) and at most 0.08, and 12 shifts at 6 neutral ones by a mean 0.04 eV (6%) and at most 0.15, at a deep defect in silicon. A cutoff of 600 eV with harder PAW files for the light elements moved 20 shifts by a mean 0.01 eV (0.7%). Like atoms' core levels in the perfect cells differ by up to 0.04 eV, and mostly by under 0.01, so a shift of under 0.1 eV means little. Searching 47 defects again, with three times the random moves, found a state that was over 0.1 eV lower at 5 of their 154 stable charges (3%), all in oxides.", "notes": ["Zn's own line isn't given, as this defect is the reference for Zn's other forms in this crystal."], "lines": [{"line": "O 1s", "atom": "O5", "which": "the O whose bonds the defect changes most, or one of several such, which is on or near a site of its own, 2.2 Å from the nearest part of the defect", "neighbours_in_r²SCAN": "2 Zr at 1.99 to 2.01 Å and 1 Zn at 2.20 Å", "Bader_charge_in_r²SCAN_e": -1.28, "against": "the line of O on the same kind of site in the perfect crystal", "shift_eV": {"r²SCAN": -0.77, "HSE06": -0.83, "PBEsol": -0.74}, "shift_from_the_mean_line_of_all_its_sites_eV": {"r²SCAN": -0.99, "HSE06": -1.08, "PBEsol": -0.97}, "agreement_between_methods": "The three methods agree on the sign. They span 0.09 eV, or 12% of their mean size.", "parts_in_r²SCAN_eV": {"initial_state": -0.7, "screening": -0.07}, "alignment_and_images_included_in_r²SCAN_eV": -0.43, "reference_sites_in_r²SCAN": [{"share": 0.5, "neighbours": "4 Zr at 2.15 to 2.27 Å", "Bader_charge_e": -1.36, "shift_from_the_mean_eV": 0.22}, {"is_this_atom's": true, "share": 0.5, "neighbours": "3 Zr at 2.05 to 2.16 Å", "Bader_charge_e": -1.3, "shift_from_the_mean_eV": -0.22}]}, {"line": "Zr 3d", "atom": "Zr17", "which": "of the Zr at and around the defect, the one with the largest initial-state shift, which is on or near a site of its own, 3.8 Å from the nearest part of the defect", "neighbours_in_r²SCAN": "7 O at 1.98 to 2.31 Å", "Bader_charge_in_r²SCAN_e": 2.64, "against": "the line of Zr in the perfect crystal", "shift_eV": {"r²SCAN": -0.51, "HSE06": -0.52, "PBEsol": -0.49}, "agreement_between_methods": "The three methods agree on the sign. They span 0.03 eV, or 6% of their mean size.", "parts_in_r²SCAN_eV": {"initial_state": -0.51, "screening": 0.0}, "alignment_and_images_included_in_r²SCAN_eV": -0.41, "reference_sites_in_r²SCAN": [{"neighbours": "7 O at 2.05 to 2.27 Å", "Bader_charge_e": 2.67}]}], "structure_in_r²SCAN": {"shape": "One Zn lies on a 7-fold site of Zr, with 7 O at 2.00 to 2.55 Å.", "largest_force_eV_per_Å": 0.03, "triplet_above_the_closed_shell_at_this_structure_and_k_point_eV": 4.21, "nearest_and_most_shifted_atoms": {"columns": "atom, x, y and z (Å from the defect's middle), Bader charge (e), and initial-state shift (eV; O 1s and Zr 3d) from its own site in the perfect crystal, or for one of the defect's own atoms from its reference", "rows": ["Zn1 0.000 0.000 0.000 +1.41 –", "O2 -1.661 1.072 -0.308 -1.28 -0.63", "O3 -1.042 -1.590 0.752 -1.28 -0.66", "O4 0.796 1.398 1.440 -1.33 -0.61", "O5 -0.670 -0.753 -1.958 -1.28 -0.70", "O6 1.742 -1.201 -1.008 -1.34 -0.78", "O7 1.262 1.556 -1.239 -1.32 -0.58", "O8 1.372 -1.225 1.771 -1.33 -0.82", "Zr9 -2.329 0.368 -2.170 +2.66 -0.49", "Zr10 2.318 2.494 0.427 +2.66 -0.40", "Zr11 -0.299 -2.207 2.614 +2.65 -0.50", "Zr12 0.538 -2.206 -2.579 +2.65 -0.50", "Zr13 2.740 0.351 -2.165 +2.67 -0.39", "Zr14 2.306 -2.620 0.420 +2.67 -0.42", "Zr15 1.910 0.344 3.033 +2.65 -0.45", "O16 -2.044 1.880 2.356 -1.30 -0.28", "Zr17 -2.788 2.524 0.426 +2.64 -0.51"]}, "primitive_cell_Å": ["5.1534 0.0000 -0.0098", "0.0000 5.2249 0.0000", "-0.8617 0.0000 5.2606"], "supercell_matrix": [[-1, -2, -1], [1, -2, 1], [-2, 1, 1]], "nearest_image_Å": 12.5}, "run_times": ["r²SCAN relaxation in VASP, with core levels and a triplet's single point (144 atoms): 750 s on 16 vCPUs (Intel Xeon).", "r²SCAN relaxation of the perfect cell in VASP, with core levels (144 atoms): 244 s on 16 vCPUs (Intel Xeon).", "r²SCAN single point in VASP, and its Bader charges in critic2, 2 runs (144 atoms): 491 to 538 s each on 16 vCPUs (AMD EPYC).", "r²SCAN single points without a core hole and with each, in VASP, from a semilocal warm-up, 3 runs (144 atoms): 432 to 835 s each on 16 vCPUs (AMD EPYC, Intel Xeon).", "HSE06 single point without a core hole, in VASP, from a semilocal warm-up, 2 runs (144 atoms): 681 to 1,089 s each on 16 vCPUs (AMD EPYC, Intel Xeon).", "HSE06 single point with a core hole, in VASP, from a semilocal warm-up, 5 runs (144 atoms): 877 to 1,109 s each on 16 vCPUs (AMD EPYC, Intel Xeon).", "PBEsol single points without a core hole and with each, in VASP, from a semilocal warm-up, 3 runs (144 atoms): 288 to 395 s each on 16 vCPUs (AMD EPYC, Intel Xeon).", "PBEsol single point without a core hole, in VASP, from a semilocal warm-up (144 atoms): 203 s on 16 vCPUs (AMD EPYC)."]}